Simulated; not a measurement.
{"step": "HfHCl* → HfCl* + H*", "face": "HfN(100)", "about": "Part of a network of reactions for the thermal atomic layer deposition of HfN on itself. The slab was cut from the crystal at rev-vdW-DF2's lattice (a = 4.529 Å), and is 6.9 Å thick, with its lowest 50% of atoms held and Hf and N outermost. In rev-vdW-DF2 it had the lowest surface energy of 6 endings with the film's own formula, of 6 low-index faces that aren't polar, each in its smallest cell. In rev-vdW-DF2's tests of this slab with Cl, CO and an adatom, a finer k-mesh than the energies' moved an energy of adsorption by up to 0.02 eV (1.1%), a wider cell (where the site was the same) by 0.01 eV (0.6%), and more held layers by 0.07 eV (3.0%), where the percentages are of those energies' mean size. Its low work function can bring the program's warning of density in the vacuum, but 7.5 Å more vacuum moved the energies of NH₃, NH₂ and Br by at most 0.001 eV (0.1% of their binding). Vibrations are taken on a rigid slab, so by the reduced mass the stretch of a bond to one of its N, other than H's, can be a quarter or more too low.", "method": "Plane-wave PAW DFT in our DFT code. rev-vdW-DF2 made the structures and vibrations, from starts that learned potentials proposed, and r²SCAN+rVV10, optB88-vdW and RPBE are single points on those structures. optB88-vdW is close kin to rev-vdW-DF2, so their agreement shows little, and RPBE has no dispersion, so it binds large fragments too weakly. A star marks what is adsorbed. Each fragment is alone in its cell on a clean face, where a film that grows is crowded and rough. Energies are electronic, with no zero-point energy unless they say so. The slab is Hf40N40, with its lowest 40 atoms held, in a cell of 1.03 nm² by 25 Å, with a dipole correction. Its k-mesh is 2×2 shifted for structures and 3×3 for energies, which are extrapolated from a Gaussian smearing of 0.2 eV. Each energy had a search for lower electronic states. rev-vdW-DF2's also tested for a magnet, and the other methods have spin only where it found one. Wavenumbers are with the slab held still, so by the reduced mass the stretch of a bond to one of its atoms is too low, by up to about half where that atom is much the lighter. Reactants and products are each at their lowest found, and apart, from runs that aren't among those timed here. Atoms count as bonded within 1.22 times the sum of their covalent radii plus 0.1 Å, and hollows of different stacking aren't told apart.", "search": "The learned potential PET-MAD began 18 scans and 40 guesses with the bonds half made, and refined the lowest, which it also tried at 24 other places. Another learned potential climbed from 32 copies of the lowest tops. DFT tried 2 of the lowest paths, and a lower one may exist. Moves between sites and conformers are taken to be faster than the step. One calculator jumped between all these structures, which is the likely cause of any warning on its trajectory's energy.", "known_errors": ["Against 15 barriers of small molecules on Ru, Rh, Ir and NiAl, derived from measurements (three are those of functionals that match molecular beams, one of them RPBE), the mean absolute error was 0.41 eV (46% of the mean size) in rev-vdW-DF2, 0.50 (55%) in r²SCAN+rVV10, 0.35 (39%) in optB88-vdW and 0.16 (18%) in RPBE. On average rev-vdW-DF2 put the 7 from the gas 0.56 eV (77%) too low, the 5 splittings on the surface 0.29 eV (31%) too low and the 3 recombinations 0.28 eV (22%) too high. In rev-vdW-DF2, 29 differences between them of over 0.2 eV (0.87 on average) were 58% off, and 86% had the right sign. So rev-vdW-DF2 missed our pass mark (0.2 eV and 25%, with differences under 50% off and 85% right in sign). RPBE met it. Trends between faces are barely tested. No measured case had a halogen, a precursor or a large ligand, or was on Mo or a silicide.", "In all 26 whole reactions that were checked against tabulated enthalpies (of metal halides, carbonyls and RuO₄), all four methods put the way from the gaseous precursor to the film too far uphill, by a mean 1.6 to 1.9 eV a molecule (47% to 57% of the mean size). Their spread doesn't show this error, and how it's shared among the steps is unknown.", "A random 162 steps were searched again on PET-MAD alone, about three times as hard and from another seed. In rev-vdW-DF2 its top was over 0.1 eV lower (about 14% of a typical barrier) in 24, and that much higher in 11. Only 10 of the lower ones were converged saddles that lead to the products, and those were at most 0.5 eV lower.", "As a test of the program alone, VASP made r²SCAN+rVV10 single points on the same structures for 1099 steps of smaller fragments without spin. Its barriers differed from our DFT code's by a mean 0.004 eV (0.6% of their mean size), and by at most 0.03."], "outcome": "The top is a saddle that was converged on DFT's forces, with a negative curvature along its mode. DFT relaxations from its two sides gave the structures before and after it. Those could stop at 0.05 eV/Å, so either may be a shelf and no true minimum.", "top_above_the_reactants_eV": {"rev-vdW-DF2": 1.41, "r²SCAN+rVV10": 1.33, "optB88-vdW": 1.38, "RPBE": 1.36, "range": "0.08 eV, 6% of their mean size (0.08 eV without RPBE)"}, "reaction_energy_eV": {"rev-vdW-DF2": 1.03, "r²SCAN+rVV10": 0.86, "optB88-vdW": 0.97, "RPBE": 0.88, "range": "0.17 eV, 18% of their mean size (0.17 eV without RPBE)", "signs": "agree"}, "rates": {"about": "By transition-state theory, at kT/h over the highest in free energy of the top and the two sides, with no tunnelling, diffusion or count of equivalent paths. Where two fragments meet, a constant is per site, and is to be multiplied by both coverages. The adsorbate's atoms vibrate harmonically on a rigid slab, with imaginary modes and those under 50 cm⁻¹ raised to that, which understates the entropy of what is loosely bound.", "°C": [200, 300, 400], "forward": {"rev-vdW-DF2_zero_point_change_to_the_top_eV": -0.07, "rev-vdW-DF2_prefactor_over_the_top_at_300_°C_per_s": "1.3e+13", "log10_rate_constant_per_s": {"rev-vdW-DF2": [-1.3, 1.3, 3.1], "r²SCAN+rVV10": [-0.4, 2.0, 3.7], "optB88-vdW": [-1.0, 1.6, 3.3], "RPBE": [-0.8, 1.7, 3.4], "range": [0.9, 0.7, 0.6], "range_without_RPBE": [0.9, 0.7, 0.6]}}, "backward": {"rev-vdW-DF2_zero_point_change_to_the_top_eV": -0.03, "rev-vdW-DF2_prefactor_over_the_top_at_300_°C_per_s": "6.0e+12", "log10_rate_constant_per_s": {"rev-vdW-DF2": [9.0, 9.7, 10.2], "r²SCAN+rVV10": [8.1, 8.9, 9.5], "optB88-vdW": [8.6, 9.4, 9.9], "RPBE": [7.9, 8.8, 9.4], "range": [1.1, 0.9, 0.8], "range_without_RPBE": [0.9, 0.8, 0.7]}}}, "in_rev-vdW-DF2": {"apart": {"HfHCl*": "Hf to 4 Hf and 1 N; Cl to 1 Hf; H to 1 Hf", "HfCl*": "Hf to 4 Hf and 1 N; Cl to 1 Hf", "H*": "H to 1 Hf"}, "along_the_path": {"before": {"eV_against_the_top_on_the_structures_mesh": -0.8, "parting_Hf1–H3_Å": 1.98, "bonded": "Hf to 4 Hf and 1 N; Cl to 1 Hf; H to 1 Hf"}, "top": {"eV_against_the_top_on_the_structures_mesh": 0.0, "parting_Hf1–H3_Å": 3.35, "bonded": "Hf to 4 Hf and 1 N; Cl to 1 Hf; H to 1 Hf"}, "after": {"eV_against_the_top_on_the_structures_mesh": -0.07, "parting_Hf1–H3_Å": 3.81, "bonded": "Hf to 4 Hf and 1 N; Cl to 1 Hf; H to 2 Hf"}}, "at_the_top": {"bonds_to_the_slab_Å": {"Hf1–N(s)": [2.07], "Hf1–Hf(s)": [3.04, 3.07, 3.1, 3.1], "Cl2–Hf(s)": [2.67], "H3–Hf(s)": [2.0]}, "own_bonds_Å": {"Hf1–Cl2": 2.49}, "bader_charge_e": -0.55, "bader_charges_e": {"Hf1": 0.73, "Cl2": -0.72, "H3": -0.55}, "work_function_eV": {"clean": 2.87, "with_it": 3.39}, "d_band_centre_of_the_bonded_atoms_when_clean_eV": 1.44, "moment_of_the_cell_μB": 0.79, "largest_move_of_a_slab_atom_Å": 0.24, "wavenumbers_cm-1": "343i 66 69 86 148 152 258 726 1208", "structure_Å": "Hf1 0.00 0.00 2.02; Cl2 2.17 -1.05 2.64; H3 2.23 2.48 1.69; Hf(s) 1.10 2.15 0.08; Hf(s) 2.07 -0.96 -0.03; Hf(s) -2.04 1.12 -0.03; Hf(s) -1.03 -1.99 -0.03; N(s) 0.01 0.09 -0.04"}}, "run_times": ["a search for a fragment's poses with the learned potential PET-MAD (83 atoms): 123 s on 16 vCPUs (AMD EPYC).", "a search for a step's saddles with the learned potential PET-MAD (83 atoms): 437 s on 16 vCPUs (AMD EPYC).", "rev-vdW-DF2 search for a saddle and its ends in our DFT code, with the learned potential PET-MAD choosing the steps (83 atoms): 1,294 s on 16 vCPUs (AMD EPYC).", "rev-vdW-DF2 relaxation of a slab in our DFT code (80 atoms): 41 s on 16 vCPUs (AMD EPYC).", "rev-vdW-DF2 single point on a slab in our DFT code, with a search for lower electronic states, 3 runs (80 to 83 atoms): 50 to 1,170 s each on 16 vCPUs (AMD EPYC, Intel Xeon).", "r²SCAN+rVV10 single point on a slab in our DFT code, with a search for lower electronic states, 2 runs (80 to 83 atoms): 185 to 1,031 s each on 16 vCPUs (AMD EPYC).", "optB88-vdW single point on a slab in our DFT code, with a search for lower electronic states, 2 runs (80 to 83 atoms): 68 to 504 s each on 16 vCPUs (AMD EPYC).", "RPBE single point on a slab in our DFT code, with a search for lower electronic states, 2 runs (80 to 83 atoms): 60 to 723 s each on 16 vCPUs (AMD EPYC, Intel Xeon).", "searches for saddles and their ends with a learned potential, and not DFT (83 atoms): 9 s on one shared H100.", "rev-vdW-DF2 force constants of an adsorbate by finite differences in our DFT code (83 atoms): 1,011 s on 16 vCPUs (AMD EPYC)."]}